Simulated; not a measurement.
{"formula": "K4GdNp3O12", "space_group": "Im-3m", "property": "effective masses", "method": {"name": "r²SCAN without spin–orbit coupling or phonons, as the bare bands' conductivity masses, averaged over each edge's carriers at 300 K", "program": "The DFT code and BoltzTraP2 26.3.1"}, "notes": ["The distance to the next band is the least at one k-point, among the states within 0.1 eV of the edge.", "The masses are averaged over magnetic domains.", "The moments are held in their order, which a real crystal may have lost at 300 K. Another order, even of nearly the same energy, can halve or double a heavy mass.", "The calculated cell is nearly 8 copies of a smaller one. That folds the bands, so the next band can be the same one, brought from another wavevector.", "In reality an actinide's 5f bands are much changed by spin–orbit coupling and by correlation, which are left out, so the figures for any edge that is made of them are only a rough guide.", "The remaining notes are on the crystal's structure and ground state.", "A partly filled 5f shell has several states in r²SCAN, and a calculation can end in one that is up to 0.1 eV per atom above the lowest, with another gap and another ranking of the magnetic orders.", "The ground state's moments on neptunium are the spins alone, without the orbital moments that spin–orbit coupling brings. The real moments on neptunium, and their order, may be quite different, or they may vanish.", "r²SCAN puts the filled 5f levels of neptunium too high and the empty ones too low, so the real gap may be much wider than r²SCAN's, as it was by 1.5 to 2 eV in our tests of three dioxides.", "r²SCAN can choose the wrong magnetic order, or give one to a crystal that really has none."], "caution": "Some of these results are doubtful; see the notes after them.", "values": {"electron_mass_mₑ": 5.5, "electron_density_of_states_mass_mₑ": 6.5, "effective_density_of_conduction_states_at_300_K_per_cm3": 4.2e+20, "distance_to_the_next_conduction_band_of_its_spin_eV": 0.0, "hole_mass_mₑ": 10, "hole_density_of_states_mass_mₑ": 6.9, "effective_density_of_valence_states_at_300_K_per_cm3": 4.5e+20, "distance_to_the_next_valence_band_of_its_spin_eV": 0.4}, "structure": {"cell": {"a": 8.565}, "sites": [["K", "8c", 0.25, 0.25, 0.25], ["Gd", "2a", 0, 0, 0], ["Np", "6b", 0, 0.5, 0.5], ["O", "12d", 0.25, 0, 0.5], ["O", "12e", 0.2672, 0, 0]], "relaxed_in": "r²SCAN", "starting_structure": "a guess, made by putting other elements into another crystal's structure, and relaxing or resizing it with learned potentials"}, "ground_state": {"method": "r²SCAN", "program": "dft", "energy_above_hull_meV_per_atom": null, "magnetic_order": "antiferromagnetic", "kind_of_order_is_decided_in_this_method": false}, "notes_on_the_results": {"notes": ["Spin–orbit coupling, which is left out, may take much of r²SCAN's gap, so the real masses may be far from these, and even several times lighter.", "The gap of these bands, 0.92 eV, is well under HSE06's, 2.80, so their edges may be other states than the real ones, or have other shapes.", "The remaining notes are on the crystal's structure and ground state.", "The magnetic order is undecided, since the lowest states are too close to rank with confidence.", "A distortion to a lower symmetry strains the crystal by up to 0.2% and shifts atoms by up to 0.09 Å, which is averaged out in the structure that is given."], "on_the_method": {"known_error": "We have no test on magnets or on bands as narrow as its electrons' and holes', whose masses depend strongly on the functional, and whose real carriers often hop as small polarons."}}, "run_times": {"this_property": ["r²SCAN single point with band energies, 8 runs (40 atoms, 54 k-points, spin-polarised): from 2.9 min (bands at 61 k-points) to 9.5 min (bands at 160 k-points) on 16 vCPUs, summing to 48 min.", "BoltzTraP2, band interpolation and Boltzmann transport (40 atoms, 24 bands, 366 irreducible k-points): 6 s on 4 vCPUs (Intel Xeon).", "Together these used 13 vCPU-hours."]}}